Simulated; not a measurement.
{"formula": "Cs6I2Br3", "space_group": "C2/m", "property": "electric field gradients and quadrupole couplings", "method": {"name": "r²SCAN+rVV10", "program": "dft", "known_error": "In our tests on 74 crystals, none a known magnet or with a U, 83 quadrupole couplings lay typically 10% from the measured ones, but small ones can be far off, and in four salts with nearly degenerate d orbitals Fe's Mössbauer splittings were mostly 1.6 to 3 times too large."}, "notes": ["The gradients are for atoms at rest. Vzz is the tensor's principal value of largest size. A coupling is the size of eQVzz/h, for the isotope's tabulated quadrupole moment Q (Stone, IAEA, INDC(NDS)-0833, 2021). A site's number counts its element's sites in the structure's order.", "Spin–orbit coupling is left out, which can move the gradients at and beside I. In our tests it moved some heavy elements' by next to nothing, and Bi's in Bi₂Se₃ by over half.", "The gradients are those of the magnetic state, whose order, uneven filling of the orbitals or slight distortion can give a site a gradient or an asymmetry that the structure's symmetry forbids. Where it makes a site's atoms differ, the largest is given. An NQR line leaves out the hyperfine field of that order, which would split it.", "The remaining notes are on the crystal's structure and ground state.", "r²SCAN+rVV10 can choose the wrong magnetic order, or give one to a crystal that really has none."], "caution": "The crystal's structure or ground state is in some doubt; see the notes after the results.", "values": {"sites": {"Cs1": {"Vzz_1e21_V_per_m2": 3.04, "asymmetry": 0.3, "isotope": "133Cs", "quadrupole_coupling_size_MHz": 0.252, "highest_NQR_line_MHz": 0.053}, "Cs2": {"Vzz_1e21_V_per_m2": 2.94, "asymmetry": 0.24, "isotope": "133Cs", "quadrupole_coupling_size_MHz": 0.244, "highest_NQR_line_MHz": 0.052}, "I": {"Vzz_1e21_V_per_m2": 1.09, "asymmetry": 0.03, "isotope": "127I", "quadrupole_coupling_size_MHz": 18.1, "highest_NQR_line_MHz": 5.43}, "Br1": {"Vzz_1e21_V_per_m2": 1.04, "asymmetry": 0.72, "Vzz_axis": "at 72° to its shortest bond (to Cs)", "isotope": "79Br", "quadrupole_coupling_size_MHz": 7.78, "highest_NQR_line_MHz": 4.21}, "Br2": {"Vzz_1e21_V_per_m2": -0.82, "asymmetry": 0.6, "Vzz_axis": "at 44° to its shortest bond (to Cs)", "isotope": "79Br", "quadrupole_coupling_size_MHz": 6.15, "highest_NQR_line_MHz": 3.26}}}, "structure": {"cell": {"a": 9.099, "b": 15.746, "c": 9.078, "beta": 109.59}, "sites": [["Cs", "4i", 0.2619, 0, 0.2666], ["Cs", "8j", 0.2491, 0.1633, 0.7362], ["I", "4g", 0, 0.1658, 0], ["Br", "2c", 0, 0, 0.5], ["Br", "4h", 0, 0.3299, 0.5]], "relaxed_in": "r²SCAN+rVV10", "starting_structure": "a calculated one from the Alexandria database"}, "ground_state": {"method": "r²SCAN+rVV10", "program": "dft", "energy_above_hull_meV_per_atom": 59, "magnetic_order": "ferromagnetic", "kind_of_order_is_decided_in_this_method": false}, "notes_on_the_results": {"notes": ["By Löwdin's projections, Br1's p orbital along the axis of Vzz holds 1.82 electrons, and the two across it 1.82 each on average; Br2's p orbital along the axis of Vzz holds 1.83 electrons, and the two across it 1.82 each on average. These counts move charge from anions to cations, so they compare only between sites with like neighbours, and to about 0.03 electron. In our tests an imbalance of under 0.2 electron followed the gradient poorly.", "The remaining notes are on the crystal's structure and ground state.", "In r²SCAN+rVV10, a gap as narrow as this crystal's is often half the real one, or less."]}, "run_times": {"this_property": ["r²SCAN+rVV10 single point with electric field gradients, 2 runs (11 atoms, spin-polarised): 66 s (180 k-points) and 2.1 min (288 k-points) on 16 vCPUs (Intel Xeon).", "r²SCAN+rVV10 single point (11 atoms, 180 k-points, spin-polarised): 2.0 min on 16 vCPUs (Intel Xeon).", "Together these used 83 vCPU-minutes."]}}